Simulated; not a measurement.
{"formula": "Ba2YCu3O7", "space_group": "Pmmm", "property": "the elastic constants, and the bulk, shear and Young's moduli", "method": {"name": "small strains, starting from the crystal as relaxed in SCAN", "program": "VASP 6.6.1", "run_in": "SCAN", "as_run": ["VASP strained the relaxed crystal, in SCAN."], "in_general": "The cell is strained slightly along each independent direction, its atoms are relaxed, and the elastic constants are read from the stresses, in the ground state's own method and magnetic order. The moduli are Hill's means for a dense polycrystal at 0 K. They say how a perfect crystal gives at first, and nothing of when it yields or breaks. Our DFT code, VASP or ABINIT gives the forces and stresses, and our own scripts fit the constants to them. Outside our DFT code they also relax the atoms, and they correct VASP's stress for its cutoff.", "caveats": ["The ground state's runs didn't search the filling of the open d or f shell, so a state of lower energy, perhaps with a gap, may have been missed."]}, "notes": ["VASP strained the relaxed crystal, in SCAN."], "structure": {"cell": {"a": 3.82, "b": 3.86, "c": 11.616}, "sites": [["Ba", "2q", 0, 0, 0.3175], ["Y", "1a", 0, 0, 0], ["Cu", "1h", 0.5, 0.5, 0.5], ["Cu", "2t", 0.5, 0.5, 0.1458], ["O", "1d", 0.5, 0, 0.5], ["O", "2r", 0, 0.5, 0.1226], ["O", "2s", 0.5, 0, 0.1225], ["O", "2t", 0.5, 0.5, 0.3413]], "relaxed_in": "SCAN", "starting_structure": "a measured one from the Crystallography Open Database"}, "values": {"bulk_modulus_in_GPa": null, "shear_modulus_in_GPa": null, "Young's_modulus_in_GPa": null}, "notes_on_the_results": {"notes": ["Stiffness: no result. A strained cell's calculation didn't finish."]}, "run_times": {"this_calculation": ["The learned potential PET-OMat, finite-difference Hessian to precondition DFT's relaxation, 3 runs (26 atoms): 10 to 11 s each on 4 vCPUs (Intel Xeon), summing to 32 s.", "VASP, SCAN relaxation in a fixed cell for the elastic constants, unfinished (26 atoms, 10×10×10 k-mesh, spin-polarised): 5.0 h on 32 vCPUs (AMD EPYC).", "Together these used 160 vCPU-hours."]}}